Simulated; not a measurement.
{"material": "amorphous SiO₂/largely crystalline HfO₂ with an oxide layer of 75% Ge and 25% Be", "family": "dipole layers between amorphous silica and largely crystalline hafnia", "design": {"dopant": "Ge", "codopant": "Be", "share": 25}, "added_cations_1e14_per_cm2": {"Be": 1.81, "Ge": 5.44}, "method": "Learned potentials made this structure. NEP89 quenched the two films, and PET-MAD relaxed them, and then, with every mass set to 25 u, melted the middle of the stack at 5000 K, held it at 3200 K for 4.5 ps, cooled it to 1400 K in 9 ps and then to 100 K, and relaxed it. r²SCAN at 500 eV (PAW, Γ point, dipole correction) then relaxed it for up to 12 steps, towards 0.12 eV/Å. Atoms tagged 0 stayed where the potentials put them, and those tagged 2 moved as one body. The undoped stacks' and crystalline oxides' values were calculated beforehand in the DFT code, with the same PAW files. A threshold shift is the vacuum step of a blank, which is the same stack with a layer of HfO₂, less this stack's.", "check_against_measurements": "This method missed its check: for six elements, differences between mean shifts were 0.32 V off, where 0.25 was allowed and predicting no change gives 0.44. That supports a large change's direction, and not its size. The other quantities are unchecked. No measured shift was compared for Be. No measured shift was compared for Ge.", "limits": "There is no silicon channel, gate metal or fixed charge, and the layer was put at the interface by hand. The potentials have no explicit long-range electrostatics. PET-MAD's energies favour large dipoles more than r²SCAN's do, so it probably exaggerates differences between layers. The slab's free faces can set its gap. The melt's height is fixed by an assumed volume for each oxide, which the added thickness mostly repeats.", "note": "This is one small glass. Its step scatters from glass to glass by 0.6 to 1.2 V, depending on the layer, so only the mean of many is a prediction. A state's shares are as the DFT code divides it among the atoms, and another division would give other shares.", "zero_of_the_shifts": "The blank only adds HfO₂ to HfO₂, which should shift nothing, yet its vacuum step lies 0.26 ± 0.05 V from that of the stack with no layer, for an unknown cause. So the zero of these shifts is unsure by about that much, and those from the blank were mostly more negative than the measured ones. This layer's mean shift is negative from the blank and positive from the stack with no layer, so the calculation doesn't show which way it moves a threshold.", "threshold_shift_of_all_cells_V": {"mean": -0.013, "standard_error": 0.083, "cells": 125, "mean_from_the_stack_with_no_layer": 0.26}, "r2SCAN": {"vacuum_step_hafnia_less_silica_eV": -0.571, "slab_gap_eV": 3.79, "highest_filled_state_shares": {"Si": 0.0, "O": 0.94, "Hf": 0.06, "Ge": 0.0, "Be": 0.0}, "lowest_empty_state_shares": {"Si": 0.03, "O": 0.6, "Hf": 0.19, "Ge": 0.18, "Be": 0.01}, "threshold_shift_V": -0.676, "largest_force_left_eV_per_angstrom": 0.242, "dopants": {"Be": {"effective_coordination_number": 2.99, "oxygen_bond_angstrom": 1.594, "share_of_its_oxygens_on_Si": 0.71, "share_of_its_oxygens_on_Hf": 0.43}, "Ge": {"effective_coordination_number": 4.09, "oxygen_bond_angstrom": 1.761, "share_of_its_oxygens_on_Si": 0.25, "share_of_its_oxygens_on_Hf": 0.55}}, "Si_O_Si_bridges": 43, "oxygens_on_one_Si": 10, "O_O_bonds": 0}, "structure_from_the_learned_potentials": {"cell_angstrom": [10.5, 10.5, 29.0], "elements": "Si O O O O O O Si O Si O O Si O Si Si O O O O O O O Si O Si Si Si O Si O O Si O Si O O O Si Si O O O O O O Si Si O O O O O O Si Si O O O O O Si Si O O O O Si O Si O Si Hf O O Hf O O Hf Hf Hf O O Hf O O Hf O O O O O O Hf Hf O O Hf O O O O O O O O Hf O O Hf O O Hf Hf O O Hf O O O O O O Hf O Hf O O O Hf O O O Hf Hf Hf Hf O O O O O Hf Hf O O Ge O O Ge Ge O Be Be Ge O O Ge O O O O O O O Ge", "tags": "1110101010101110100110010101011000111110100101100001110011010011010000012111122211122211212122121112111211122212212212112221211112122121212122221111111111111111111111", "positions_angstrom": [[5.277, 2.458, 13.466], [1.809, 9.578, 12.089], [1.29, 5.398, 14.089], [4.388, 4.452, 6.249], [1.112, 7.014, 11.938], [7.135, 4.186, 6.182], [1.673, 1.69, 12.302], [8.097, 5.47, 6.557], [5.109, 2.715, 11.87], [2.338, 1.19, 5.993], [6.018, 1.222, 9.978], [5.652, 2.505, 7.626], [6.018, 7.557, 9.787], [6.882, 6.137, 10.226], [8.371, 3.276, 11.538], [0.326, 8.301, 8.618], [9.126, 2.234, 14.104], [5.387, 7.601, 8.226], [7.51, 8.94, 7.16], [3.733, 3.684, 16.329], [3.434, 5.97, 12.566], [2.685, 3.723, 7.961], [7.8, 0.941, 7.75], [1.021, 2.894, 11.374], [9.202, 10.196, 5.604], [4.646, 1.583, 10.781], [0.176, 9.542, 5.936], [1.824, 5.685, 12.57], [9.549, 5.746, 5.856], [2.605, 0.36, 12.629], [8.524, 7.049, 11.85], [5.148, 8.707, 5.964], [6.307, 1.23, 8.398], [0.181, 9.492, 7.55], [0.892, 8.528, 11.353], [6.014, 6.333, 12.835], [9.38, 7.957, 9.306], [4.784, 7.54, 10.84], [7.378, 4.916, 9.234], [5.132, 10.328, 6.221], [7.874, 1.74, 11.826], [1.743, 5.409, 6.021], [5.978, 4.854, 8.462], [7.731, 5.594, 15.167], [0.517, 6.892, 7.828], [3.557, 1.998, 9.669], [4.584, 7.061, 12.372], [0.481, 6.482, 6.254], [0.49, 7.967, 5.468], [2.345, 2.781, 5.535], [3.814, 0.568, 5.675], [7.138, 8.658, 10.25], [1.391, 8.545, 9.788], [1.732, 4.322, 11.69], [2.765, 4.144, 6.391], [6.256, 7.944, 6.896], [7.896, 3.61, 9.997], [4.29, 8.288, 13.353], [8.501, 5.274, 8.132], [3.983, 0.44, 11.743], [6.557, 0.323, 5.558], [7.849, 10.387, 6.489], [3.532, 8.862, 14.662], [9.283, 2.31, 16.78], [1.267, 0.123, 5.363], [1.086, 2.52, 9.787], [5.297, 0.058, 7.846], [2.272, 2.344, 8.706], [1.971, 1.234, 7.576], [5.749, 4.013, 7.072], [7.004, 6.656, 6.277], [8.679, 8.194, 10.757], [10.02, 2.347, 23.201], [4.066, 8.958, 18.516], [9.446, 1.959, 19.161], [0.955, 6.102, 19.339], [7.086, 2.377, 17.948], [3.622, 4.096, 23.628], [2.179, 7.594, 22.106], [4.77, 5.844, 23.194], [3.284, 4.199, 18.178], [2.214, 2.336, 18.124], [10.284, 7.823, 14.924], [10.018, 5.846, 23.21], [6.02, 5.845, 21.609], [6.062, 0.594, 23.575], [0.772, 2.518, 19.583], [2.666, 7.688, 15.473], [8.87, 7.597, 23.637], [6.504, 10.251, 17.502], [8.873, 0.603, 23.636], [1.78, 0.732, 20.009], [8.871, 4.095, 23.631], [4.768, 9.342, 23.2], [0.86, 6.414, 15.802], [0.769, 9.339, 21.625], [7.328, 4.098, 19.914], [8.611, 3.798, 18.132], [7.508, 5.541, 17.797], [0.813, 4.098, 23.574], [4.368, 5.979, 18.598], [5.362, 6.282, 15.698], [6.309, 1.278, 13.963], [3.297, 9.343, 21.812], [1.998, 7.501, 20.006], [4.781, 3.714, 19.33], [10.358, 3.045, 15.347], [8.549, 2.347, 21.812], [0.813, 0.596, 23.574], [7.435, 7.596, 22.103], [7.751, 4.491, 12.387], [3.621, 7.594, 23.627], [10.02, 9.346, 23.212], [6.197, 5.837, 19.434], [8.548, 9.348, 21.825], [3.294, 5.845, 21.811], [8.372, 0.667, 17.982], [0.776, 2.345, 21.619], [4.054, 0.917, 16.715], [7.245, 0.46, 19.881], [0.768, 5.849, 21.623], [3.3, 2.343, 21.818], [6.062, 4.101, 23.575], [5.967, 2.195, 19.579], [3.622, 0.592, 23.631], [5.975, 9.338, 19.325], [10.244, 4.795, 16.317], [4.683, 0.649, 19.526], [9.517, 9.95, 16.477], [7.436, 0.597, 22.108], [1.586, 9.621, 17.577], [8.547, 5.847, 21.822], [6.061, 7.591, 23.57], [4.013, 7.424, 17.205], [7.433, 4.098, 22.103], [2.938, 0.298, 18.486], [4.768, 2.344, 23.207], [6.96, 7.616, 20.019], [6.022, 2.351, 21.624], [10.144, 4.412, 19.192], [0.812, 7.597, 23.584], [6.022, 9.34, 21.618], [2.184, 4.094, 22.102], [2.185, 0.593, 22.104], [3.822, 2.042, 14.03], [1.532, 2.074, 15.442], [10.483, 9.043, 17.829], [2.167, 5.933, 17.497], [2.026, 4.293, 19.875], [3.248, 2.15, 15.69], [8.981, 8.945, 15.09], [8.484, 9.968, 13.765], [7.491, 5.959, 11.908], [5.241, 10.328, 16.567], [7.992, 1.113, 13.45], [4.645, 9.088, 15.837], [9.374, 9.679, 18.968], [7.021, 6.713, 16.472], [2.839, 10.254, 14.18], [7.556, 8.205, 15.723], [6.039, 7.571, 17.775], [9.868, 9.122, 11.438], [9.978, 3.193, 11.669], [5.654, 3.799, 14.246], [10.486, 7.275, 17.762], [6.229, 5.383, 14.338]]}, "structure_after_r2SCAN": {"cell_angstrom": [10.5, 10.5, 29.0], "elements": "Si O O O O O O Si O Si O O Si O Si Si O O O O O O O Si O Si Si Si O Si O O Si O Si O O O Si Si O O O O O O Si Si O O O O O O Si Si O O O O O Si Si O O O O Si O Si O Si Hf O O Hf O O Hf Hf Hf O O Hf O O Hf O O O O O O Hf Hf O O Hf O O O O O O O O Hf O O Hf O O Hf Hf O O Hf O O O O O O Hf O Hf O O O Hf O O O Hf Hf Hf Hf O O O O O Hf Hf O O Ge O O Ge Ge O Be Be Ge O O Ge O O O O O O O Ge", "tags": "1110101010101110100110010101011000111110100101100001110011010011010000012111122211122211212122121112111211122212212212112221211112122121212122221111111111111111111111", "positions_angstrom": [[5.292, 2.837, 13.428], [1.825, 9.745, 12.027], [1.142, 5.683, 14.121], [4.388, 4.452, 6.249], [1.008, 7.2, 11.942], [7.135, 4.186, 6.182], [1.66, 1.893, 12.235], [8.097, 5.47, 6.557], [5.155, 2.933, 11.798], [2.338, 1.19, 5.993], [6.04, 1.287, 9.981], [5.652, 2.505, 7.626], [5.994, 7.688, 9.785], [6.856, 6.275, 10.199], [8.41, 3.54, 11.543], [0.326, 8.301, 8.618], [9.071, 2.732, 14.144], [5.387, 7.601, 8.226], [7.51, 8.94, 7.16], [3.62, 4.515, 16.115], [3.35, 6.352, 12.684], [2.685, 3.723, 7.961], [7.8, 0.941, 7.75], [1.05, 3.125, 11.344], [9.202, 10.196, 5.604], [4.688, 1.737, 10.776], [0.176, 9.542, 5.936], [1.777, 5.928, 12.609], [9.549, 5.746, 5.856], [2.571, 0.571, 12.54], [8.418, 7.345, 11.888], [5.148, 8.707, 5.964], [6.307, 1.23, 8.398], [0.181, 9.492, 7.55], [0.863, 8.704, 11.318], [5.956, 6.584, 12.808], [9.384, 7.974, 9.318], [4.77, 7.766, 10.855], [7.357, 5.023, 9.241], [5.132, 10.328, 6.221], [7.892, 2.031, 11.865], [1.743, 5.409, 6.021], [5.978, 4.854, 8.462], [7.692, 6.178, 15.133], [0.517, 6.892, 7.828], [3.573, 2.043, 9.648], [4.555, 7.385, 12.423], [0.481, 6.482, 6.254], [0.49, 7.967, 5.468], [2.345, 2.781, 5.535], [3.814, 0.568, 5.675], [7.124, 8.819, 10.139], [1.398, 8.608, 9.765], [1.78, 4.536, 11.754], [2.765, 4.144, 6.391], [6.256, 7.944, 6.896], [7.889, 3.745, 10.013], [4.346, 8.65, 13.397], [8.501, 5.274, 8.132], [4.003, 0.64, 11.76], [6.557, 0.323, 5.558], [7.849, 10.387, 6.489], [3.581, 9.341, 14.666], [9.462, 3.073, 16.678], [1.267, 0.123, 5.363], [1.104, 2.67, 9.775], [5.297, 0.058, 7.846], [2.272, 2.344, 8.706], [1.971, 1.234, 7.576], [5.749, 4.013, 7.072], [7.004, 6.656, 6.277], [8.649, 8.383, 10.72], [10.091, 3.364, 23.085], [4.191, 9.98, 18.658], [9.493, 2.952, 19.06], [1.004, 6.997, 19.31], [7.244, 3.306, 17.772], [3.693, 5.113, 23.512], [2.25, 8.612, 21.99], [4.841, 6.862, 23.078], [3.327, 5.076, 18.009], [2.267, 3.254, 18.01], [10.275, 8.35, 14.812], [10.089, 6.864, 23.094], [6.091, 6.862, 21.493], [6.133, 1.611, 23.459], [0.824, 3.466, 19.483], [2.642, 8.264, 15.489], [8.941, 8.615, 23.52], [6.59, 11.098, 17.385], [8.944, 1.62, 23.52], [1.849, 1.702, 19.905], [8.942, 5.112, 23.515], [4.84, 10.359, 23.084], [0.862, 7.041, 15.767], [0.84, 10.357, 21.508], [7.367, 5.071, 19.842], [8.774, 4.722, 17.91], [7.541, 6.428, 17.733], [0.884, 5.115, 23.458], [4.2, 6.92, 18.767], [5.303, 6.774, 15.612], [6.274, 1.637, 14.002], [3.368, 10.36, 21.696], [2.102, 8.469, 19.797], [5.028, 4.706, 18.844], [10.373, 3.816, 15.12], [8.62, 3.365, 21.696], [0.884, 1.614, 23.458], [7.506, 8.614, 21.987], [7.831, 4.781, 12.355], [3.692, 8.612, 23.511], [10.092, 10.363, 23.095], [6.171, 6.785, 19.3], [8.619, 10.366, 21.709], [3.365, 6.862, 21.695], [8.504, 1.583, 17.846], [0.847, 3.363, 21.503], [4.084, 1.719, 16.602], [7.366, 1.457, 19.752], [0.839, 6.867, 21.506], [3.371, 3.361, 21.702], [6.134, 5.119, 23.459], [6.161, 3.248, 19.436], [3.693, 1.61, 23.515], [6.089, 10.346, 19.286], [10.16, 5.496, 16.333], [4.788, 1.756, 19.406], [9.645, 10.623, 16.316], [7.507, 1.615, 21.992], [1.874, 10.307, 17.508], [8.618, 6.865, 21.705], [6.132, 8.608, 23.454], [3.721, 8.416, 17.514], [7.504, 5.115, 21.986], [3.078, 1.265, 18.452], [4.84, 3.362, 23.091], [7.015, 8.604, 19.863], [6.094, 3.368, 21.508], [10.209, 5.355, 19.119], [0.883, 8.614, 23.468], [6.094, 10.358, 21.501], [2.255, 5.112, 21.986], [2.256, 1.611, 21.988], [3.798, 2.598, 13.958], [1.498, 2.793, 15.32], [10.684, 9.904, 17.688], [2.115, 6.694, 17.461], [2.124, 5.197, 19.783], [3.217, 2.917, 15.578], [9.019, 9.498, 15.077], [8.559, 10.426, 13.685], [7.441, 6.204, 11.925], [5.28, 11.078, 16.46], [7.982, 1.548, 13.52], [4.589, 9.768, 15.878], [9.699, 10.735, 18.823], [6.872, 7.403, 16.362], [2.811, 10.657, 14.103], [7.553, 8.879, 15.734], [5.836, 8.254, 17.648], [9.856, 9.339, 11.332], [10.022, 3.467, 11.64], [5.815, 4.145, 14.19], [10.572, 8.134, 17.654], [6.177, 5.783, 14.407]]}, "run_times": ["melt and quench of 2 cells with the learned potential PET-MAD, 64 runs (166 atoms): 2,776 to 7,722 s each on 4 vCPUs (AMD EPYC, Intel Xeon).", "r²SCAN relaxation, 128 runs (166 atoms): 108 to 814 s each on 16 vCPUs (AMD EPYC, Intel Xeon).", "HSE06 single point, 4 runs (166 atoms): 473 to 689 s each on 16 vCPUs (AMD EPYC)."]}